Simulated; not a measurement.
{"formula": "ScHfZrIn", "space_group": "P4/nmm", "property": "plasma frequency and Fermi velocity", "method": {"name": "r²SCAN", "program": "The DFT code and BoltzTraP2 26.3.1", "known_error": "In our tests on 28 metals, its plasma frequencies missed the measured ones by 13% in the median and were mostly too high, most of all in the magnets Fe and FeSn, at 1.7 and 2.6 times the measured."}, "notes": ["BoltzTraP2 interpolated the bands from 1166 irreducible k-points. The sums over the Fermi surface are at 300 K, without spin–orbit coupling. The plasma frequency is Drude's, unscreened. All electrons are taken to have one mean free path λ, which isn't calculated. Correlations that make electrons heavier are left out.", "These are the figures of the magnetic order that is given, and can change much with that order."], "caution": "The crystal's structure or ground state is in some doubt; see the notes after the results.", "values": {"plasma_frequency_eV": 2.11, "rms_fermi_velocity_1e5_m_per_s": 2.11, "resistivity_times_mean_free_path_1e-16_ohm_m2": 25.3, "lowest_plasma_frequency_eV": 1.92, "highest_plasma_frequency_eV": 2.2, "resistivity_times_mean_free_path_along_best_axis_1e-16_ohm_m2": 23.6, "resistivity_times_mean_free_path_along_worst_axis_1e-16_ohm_m2": 29.2}, "structure": {"origin_choice": 2, "cell": {"a": 4.367, "c": 9.39}, "sites": [["Sc", "2a", 0.75, 0.25, 0], ["Hf", "2b", 0.75, 0.25, 0.5], ["Zr", "2c", 0.25, 0.25, 0.2583], ["In", "2c", 0.25, 0.25, 0.75]], "relaxed_in": "r²SCAN", "starting_structure": "a calculated one from the Alexandria database"}, "ground_state": {"method": "r²SCAN", "program": "dft", "energy_above_hull_meV_per_atom": 71, "magnetic_order": "antiferromagnetic", "kind_of_order_is_decided_in_this_method": false}, "notes_on_the_results": {"notes": ["The plasma frequency is 2.20 eV in the ab plane and 1.92 along c, with a root mean square of 2.11. On their own k-mesh, these sums have 0.86 states per eV and atom at the Fermi level.", "The resistivity times λ is 23.6 × 10⁻¹⁶ Ω m² in the ab plane and 29.2 along c, with a harmonic mean of 25.3.", "The remaining notes are on the crystal's structure and ground state.", "The magnetic order is undecided, since the lowest states are too close to rank with confidence. Only some starts reach its moments, and DFT often gives such a metal moments that the real one lacks, so this one's may not be real."]}, "run_times": {"this_property": ["r²SCAN single point with band energies, 8 runs (16 atoms, 256 k-points, spin-polarised): from 1.9 min (bands at 65 k-points) to 3.5 min (bands at 583 k-points) on 16 vCPUs (AMD EPYC), summing to 22 min.", "BoltzTraP2, band interpolation and Boltzmann transport, 4 runs (16 atoms): from 5 s (26 bands, 65 irreducible k-points) to 16 s (30 bands, 1,166 irreducible k-points) on 4 vCPUs (AMD EPYC), summing to 34 s.", "Together these used 6.0 vCPU-hours."]}}